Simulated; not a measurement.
{"formula": "Rb2Li2CeTe4", "space_group": "C2/m", "property": "spin–orbit splittings at the band edges", "method": {"name": "r²SCAN with spin–orbit coupling", "program": "dft", "known_error": "In our tests on 11 semiconductors with no atom heavier than tellurium, r²SCAN's split-off energies were typically 5% under the measured ones (in Carrier and Wei, arXiv:cond-mat/0403409), while its gaps are usually too narrow, and its spin splittings have had only one test against measurement (Sakano et al., arXiv:1205.3005)."}, "notes": ["The bands, and so the gap, were made self-consistent with spin–orbit coupling, with no atom moved.", "The crystal has an inversion, which with time reversal keeps every level twofold, so no band's spins are split.", "Coordinates of k are in the reciprocal axes of the conventional cell.", "The remaining notes are on the crystal's structure and ground state.", "r²SCAN leaves the 4f electron of trivalent Ce at the Fermi level, which can make an insulator a metal. A partly filled 4f shell has several states in r²SCAN, and a calculation can end in one that is up to 0.1 eV per atom above the lowest.", "Without spin–orbit coupling, a narrow gap in r²SCAN+rVV10 of a compound of Sb, Te, Hg or Tl can be too wide as well as too narrow.", "With spin–orbit coupling a gap in r²SCAN+rVV10 is usually too narrow, so it needn't be nearer the real one than the gap without."], "caution": "The crystal's structure or ground state is in some doubt; see the notes after the results.", "structure": {"cell": {"a": 16.594, "b": 4.597, "c": 8.405, "beta": 109.73}, "sites": [["Rb", "4i", 0.1371, 0, 0.5659], ["Li", "4i", 0.3188, 0, 0.0118], ["Ce", "2a", 0, 0, 0], ["Te", "4i", 0.1957, 0, 0.1762], ["Te", "4i", 0.4854, 0, 0.2378]], "relaxed_in": "r²SCAN+rVV10", "starting_structure": "a calculated one from the Alexandria database"}, "values": {"r²SCAN_gap_without_the_coupling_eV": 0.75, "r²SCAN_gap_with_the_coupling_eV": 0.57, "valence_top_at": "Γ", "conduction_bottom_at": "zone-boundary point k = (0.5, 0.5, 0)", "valence_spin_splitting_meV": 0, "valence_spin_splitting_coefficient_α_eV_Å": 0, "conduction_spin_splitting_meV": 0, "conduction_spin_splitting_coefficient_α_eV_Å": 0}, "ground_state": {"method": "r²SCAN+rVV10", "program": "dft", "energy_above_hull_meV_per_atom": 17, "magnetic_order": "none"}, "notes_on_the_results": {"notes": ["Without the coupling, the valence edge at the zone-boundary point k = (1, 0, 0) has three levels within 245 meV. With it, the second pair of levels there lies 214 meV lower than the first, and the third 431 meV lower. The closest fit to one threefold level has a split-off energy of 275 meV. That doesn't count as a value, since without the coupling another level lies only 96 meV beyond them, and may be among those pairs.", "Without the coupling, the conduction edge isn't a threefold level that lies clear of the other bands, so it gets no split-off energy.", "The remaining notes are on the crystal's structure and ground state.", "Its Ce comes out tetravalent, with no moment, which is doubtful in a compound without N, O, F or Cl: in our tests Ce was trivalent in all 30 such compounds that had a gap and a measured structure, though most of their formulas ask for that. So the real crystal, if it exists, may have moments on Ce, and then a narrower gap or none, whatever the method's usual error."]}, "run_times": {"this_property": ["r²SCAN single point, 2 runs (9 atoms): 23 s (36 k-points) and 25 s (128 k-points) on 4 vCPUs (Intel Xeon).", "r²SCAN single point with band energies (9 atoms, 80 k-points, bands at 141 k-points): 11 s on 16 vCPUs (AMD EPYC).", "r²SCAN single point with band energies (9 atoms, 80 k-points, bands at 17 k-points): 27 s on 4 vCPUs (Intel Xeon).", "r²SCAN+SOC single point with band energies (9 atoms, 60 k-points, with a search for the band edges over many further k-points): 18 s on 16 vCPUs (Intel Xeon).", "Together these used 13 vCPU-minutes."]}}